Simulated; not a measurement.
{"formula": "K2ZnAt4O12·2H2O", "space_group": "C2", "property": "electric field gradients and quadrupole couplings", "method": {"name": "r²SCAN", "program": "dft", "known_error": "In our tests on 74 crystals, 83 quadrupole couplings of various elements lay typically 10% from the measured ones, and within 25% four times in five, though small ones can be far off."}, "notes": ["The gradients are for atoms at rest. Vzz is the tensor's principal value of largest size. A coupling is the size of eQVzz/h, for the isotope's tabulated quadrupole moment Q (Stone, IAEA, INDC(NDS)-0833, 2021). A site's number counts its element's sites in the structure's order.", "Spin–orbit coupling is left out, which can move the gradients at and beside At. In our tests it moved some heavy elements' by next to nothing, and Bi's in Bi₂Se₃ by over half.", "We haven't compared a gradient at At1 and At2 with measurement, so the known error doesn't cover it.", "Our tests had no ²H. Where water or a CH₃, NH₃ or NH₄ group turns, a measured coupling is an average, and can be far smaller.", "The remaining notes are on the crystal's structure and ground state.", "Nearly all the compounds of At from which the hull is built are copies of like elements' compounds, so a missing competing phase is likelier than usual.", "Spin–orbit coupling, left out unless a result names it, is strong in At. In our r²SCAN tests it raised four astatides' formation energies by 0.2 eV per At atom, lowered KAtF₄'s by as much, and narrowed the astatides' gaps by up to 0.9 eV.", "The gap in r²SCAN is typically 20 to 30% too narrow, by our tests.", "With spin–orbit coupling a gap in r²SCAN is usually too narrow, so it needn't be nearer the real one than the gap without."], "structure": {"cell": {"a": 13.812, "b": 7.356, "c": 7.96, "beta": 124.89}, "sites": [["K", "2a", 0, 0, 0], ["K", "2a", 0, 0.4806, 0], ["Zn", "2b", 0, 0.9523, 0.5], ["At", "4c", 0.2296, 0.7489, 0.9625], ["At", "4c", 0.25, 0.2475, 0.5124], ["O", "2b", 0, 0.2217, 0.5], ["O", "2b", 0, 0.6795, 0.5], ["O", "4c", 0.1299, 0.9297, 0.4247], ["O", "4c", 0.1314, 0.387, 0.8439], ["O", "4c", 0.14, 0.9764, 0.8235], ["O", "4c", 0.1411, 0.5426, 0.4238], ["O", "4c", 0.1676, 0.7429, 0.1354], ["O", "4c", 0.1825, 0.2377, 0.2145], ["H", "4c", 0.0489, 0.2951, 0.6287], ["H", "4c", 0.0493, 0.6071, 0.4682]], "relaxed_in": "r²SCAN", "starting_structure": "a guess, made by putting other elements into another crystal's structure, with its cell estimated from like compounds, by learned potentials and a fit to DFT's volumes"}, "values": {"sites": {"K1": {"Vzz_1e21_V_per_m2": -2.67, "asymmetry": 0.02, "isotope": "39K", "quadrupole_coupling_size_MHz": 3.89, "highest_NQR_line_MHz": 1.95}, "K2": {"Vzz_1e21_V_per_m2": -2.48, "asymmetry": 0.33, "isotope": "39K", "quadrupole_coupling_size_MHz": 3.62, "highest_NQR_line_MHz": 1.84}, "Zn": {"Vzz_1e21_V_per_m2": -5.38, "asymmetry": 0.52, "Vzz_axis": "along b (towards a neighbouring O)", "isotope": "67Zn", "quadrupole_coupling_size_MHz": 15.9, "highest_NQR_line_MHz": 4.54}, "At1": {"Vzz_1e21_V_per_m2": -79.3, "asymmetry": 0.17}, "At2": {"Vzz_1e21_V_per_m2": -84.9, "asymmetry": 0.07}, "O1": {"Vzz_1e21_V_per_m2": -11.8, "asymmetry": 0.61, "isotope": "17O", "quadrupole_coupling_size_MHz": 7.32, "highest_NQR_line_MHz": 2.07}, "O2": {"Vzz_1e21_V_per_m2": -11.2, "asymmetry": 0.64, "isotope": "17O", "quadrupole_coupling_size_MHz": 6.92, "highest_NQR_line_MHz": 1.94}, "O3": {"Vzz_1e21_V_per_m2": 15.1, "asymmetry": 0.19, "isotope": "17O", "quadrupole_coupling_size_MHz": 9.35, "highest_NQR_line_MHz": 2.78}, "O4": {"Vzz_1e21_V_per_m2": 15.2, "asymmetry": 0.21, "isotope": "17O", "quadrupole_coupling_size_MHz": 9.38, "highest_NQR_line_MHz": 2.79}, "O5": {"Vzz_1e21_V_per_m2": 10.8, "asymmetry": 0.69, "isotope": "17O", "quadrupole_coupling_size_MHz": 6.69, "highest_NQR_line_MHz": 1.86}, "O6": {"Vzz_1e21_V_per_m2": 12.9, "asymmetry": 0.35, "isotope": "17O", "quadrupole_coupling_size_MHz": 7.97, "highest_NQR_line_MHz": 2.34}, "O7": {"Vzz_1e21_V_per_m2": 11.3, "asymmetry": 0.41, "isotope": "17O", "quadrupole_coupling_size_MHz": 6.97, "highest_NQR_line_MHz": 2.03}, "O8": {"Vzz_1e21_V_per_m2": 11.3, "asymmetry": 0.44, "isotope": "17O", "quadrupole_coupling_size_MHz": 7.01, "highest_NQR_line_MHz": 2.03}, "H1": {"Vzz_1e21_V_per_m2": 2.54, "asymmetry": 0.15, "isotope": "2H", "quadrupole_coupling_size_MHz": 0.175, "highest_NQR_line_MHz": 0.138}, "H2": {"Vzz_1e21_V_per_m2": 2.5, "asymmetry": 0.16, "isotope": "2H", "quadrupole_coupling_size_MHz": 0.173, "highest_NQR_line_MHz": 0.137}}}, "ground_state": {"method": "r²SCAN", "program": "dft", "energy_above_hull_meV_per_atom": 0, "magnetic_order": "none"}, "run_times": {"this_property": ["r²SCAN single point with electric field gradients (25 atoms, 5×5×5 k-mesh): 22 s on 16 vCPUs (Intel Xeon)."]}}